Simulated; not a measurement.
{"formula": "Pd3P2S8", "space_group": "P-3m1", "property": "relaxed structure and ground state", "method": {"name": "LDA", "program": "dft", "in_general": "The crystal is relaxed with density functional theory in a plane-wave PAW code, using LDA, the local density approximation, with spin. DFT starts from a learned potential's guess (PET-MAD or PET-OMat) where that lies near the starting structure, and from the starting structure too where the guess goes far. A few collinear magnetic orders are tried wherever a moment survives, and the relaxation keeps the starting symmetry unless such an order lowers it. All this is at 0 K, for perfectly ordered crystals, without zero-point energy, spin–orbit coupling, a Hubbard U or long-range dispersion forces.", "caveats": ["Its PAW files were made for PBE, and in tests two programs' LDA formation energies typically differed by 0.01 eV per atom, and by 0.02 in oxides."]}, "structure": {"cell": {"a": 6.731, "c": 7.165}, "sites": [["Pd", "3e", 0.5, 0, 0], ["P", "2d", "1/3", "2/3", 0.3382], ["S", "2d", "1/3", "2/3", 0.6052], ["S", "6i", 0.1773, 0.8227, 0.1868]], "relaxed_in": "LDA", "starting_structure": "a measured one from the Crystallography Open Database", "before_relaxation": {"space_group": "P-3m1", "cell": {"a": 6.836, "c": 7.239}, "sites": [["Pd", "3e", 0.5, 0, 0], ["P", "2d", "1/3", "2/3", 0.3], ["S", "2d", "1/3", "2/3", 0.58], ["S", "6i", 0.174, 0.826, 0.177]]}}, "values": {"volume_Å3_per_atom": 21.62, "density_g_per_cm3": 3.77, "formation_energy_eV_per_atom": -0.345, "band_gap_eV": 1.46, "least_direct_gap_eV": 1.63, "magnetic_order": "none"}, "measured": ["Measured at an unlisted temperature: a = 6.836 Å and c = 7.239 Å (Bither et al., Journal of Solid State Chemistry 3, 300, 1971; COD 1527147). The relaxed volume is 4.0% smaller. In the measured cell, the relaxed fractional coordinates put every atom within 0.28 Å of its measured place."], "notes_on_the_results": {"notes": ["Relaxed Pd₃P₂S₈: space group P-3m1, 13 atoms in the primitive cell, 21.62 Å³ per atom, 3.77 g/cm³", "Neighbours: Pd has 4 S at 2.31 Å [PdS₄ square, angles 86 to 94°]. P has 4 S (1 at 1.91 and 3 at 2.12 Å). S1 has 1 P at 1.91 Å. S2 has 1 P at 2.12 Å and 2 Pd at 2.31 Å. The shortest Pd–Pd distance is 3.37 Å.", "The strongest bonds, judged by their lengths, form layers, and the shortest contact between those is Pd–S at 3.43 Å.", "DFT ends in this structure both from the starting structure and from a learned potential's guess.", "Formation energy: −0.345 eV per atom, from fcc Pd (space group Fm-3m), black P (space group Cmce; measured enthalpies start from red P or else from white P, which lies higher) and orthorhombic S₈ (space group Fddd).", "Magnetism: no moments survive from a start with parallel spins.", "Band gap (LDA): 1.46 eV, indirect, from A to K. The least direct gap is 1.63 eV, at K."]}, "run_times": {"this_calculation": ["LDA single point, 2 runs (13 atoms, 48 k-points, spin-polarised): 6 s each on 4 vCPUs (AMD EPYC).", "LDA relaxation, 3 runs (13 atoms): from 7 s (144 k-points, 2 steps) to 15 s (48 k-points, 8 steps) on 4 vCPUs (AMD EPYC), summing to 30 s.", "LDA single point with band energies, 2 runs (13 atoms, 48 k-points): 6 s (bands at 21 k-points) and 8 s (bands at 40 k-points) on 4 vCPUs (AMD EPYC).", "Together these used 3.7 vCPU-minutes."]}}